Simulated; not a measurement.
{"formula": "MgPa2O6", "space_group": "Pnnm", "property": "Bader charges", "method": {"name": "r²SCAN, with Bader's analysis of the density", "program": "our DFT code", "known_error": "In our tests on over 100 crystals, our DFT code's and VASP's mean charges of an element differed by 0.01 e in the median, and by about 0.3 e at most, in perchlorates, where our DFT code's match a calculation with all the electrons."}, "notes": ["A Bader charge is not an oxidation state: in a salt it's usually smaller, and in an alloy it also counts how the atoms share the space.", "Our own script averages the atoms' charges, and gives any maximum of the density on a bond between two like atoms of a non-metal or metalloid to those atoms.", "The values leave out spin–orbit coupling.", "The remaining notes are on the crystal's structure and ground state.", "Few compounds of Pa have been made, so a missing competing phase is likelier than usual.", "Where empty 5f levels set the gap, that in r²SCAN can be far narrower than a hybrid functional's, and we haven't tested it against measurement.", "With spin–orbit coupling a gap in r²SCAN is usually too narrow, so it needn't be nearer the real one than the gap without."], "caution": "The crystal's structure or ground state is in some doubt; see the notes after the results.", "structure": {"cell": {"a": 5.289, "b": 5.574, "c": 9.145}, "sites": [["Mg", "2a", 0, 0, 0], ["Pa", "4f", 0, 0.5, 0.1923], ["O", "4g", 0.1724, 0.3316, 0], ["O", "8h", 0.2181, 0.8368, 0.1687]], "relaxed_in": "r²SCAN", "starting_structure": "a calculated one from the Alexandria database"}, "values": {"mean_charges_e": {"Mg": 1.77, "Pa": 2.99, "O": -1.29}, "mean_basin_volumes_Å3": {"Mg": 4.7, "Pa": 16.3, "O": 16.2}}, "ground_state": {"method": "r²SCAN", "program": "our DFT code", "energy_above_hull_meV_per_atom": 78, "magnetic_order": "none"}, "notes_on_the_results": {"notes": ["The remaining notes are on the crystal's structure and ground state.", "The crystal lies 78 meV per atom above another structure of this formula, one from our own calculations in space group C2/c."]}, "run_times": {"this_property": ["Our DFT code, r²SCAN single point with Bader charges (18 atoms, 150 k-points): 80 s on 4 vCPUs (Intel Xeon)."]}}